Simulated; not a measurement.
{"formula": "Cs3K3Te4Se2", "space_group": "P-62m", "property": "Bader charges", "method": {"name": "r²SCAN+rVV10, with Bader's analysis of the density", "program": "our DFT code", "known_error": "In our tests on over 100 crystals, our DFT code's and VASP's mean charges of an element differed by 0.01 e in the median, and by about 0.3 e at most, in perchlorates, where our DFT code's match a calculation with all the electrons."}, "notes": ["A Bader charge is not an oxidation state: in a salt it's usually smaller, and in an alloy it also counts how the atoms share the space.", "Our own script averages the atoms' charges, and gives any maximum of the density on a bond between two like atoms of a non-metal or metalloid to those atoms.", "The values leave out spin–orbit coupling.", "The remaining notes are on the crystal's structure and ground state.", "Without spin–orbit coupling, a narrow gap in r²SCAN+rVV10 of a compound of Sb, Te, Hg or Tl can be too wide as well as too narrow.", "With spin–orbit coupling a gap in r²SCAN+rVV10 is usually too narrow, so it needn't be nearer the real one than the gap without."], "structure": {"cell": {"a": 9.761, "c": 6.493}, "sites": [["Cs", "3f", 0.2974, 0, 0], ["K", "3g", 0.6672, 0, 0.5], ["Te", "4h", "1/3", "2/3", 0.2179], ["Se", "2e", 0, 0, 0.3163]], "relaxed_in": "r²SCAN+rVV10", "starting_structure": "a calculated one from the Open Quantum Materials Database"}, "values": {"mean_charges_e": {"Cs": 0.74, "K": 0.82, "Te": -0.78, "Se": -0.79}, "mean_basin_volumes_Å3": {"Cs": 40.4, "K": 25.5, "Te": 55.6, "Se": 42.9}}, "ground_state": {"method": "r²SCAN+rVV10", "program": "our DFT code", "energy_above_hull_meV_per_atom": 68, "magnetic_order": "none"}, "notes_on_the_results": {"notes": ["The basins leave out 6% of the cell, where the density is under 0.001 electrons per bohr³."]}, "run_times": {"this_property": ["Our DFT code, r²SCAN+rVV10 single point with Bader charges (12 atoms, 96 k-points): 53 s on 4 vCPUs (Intel Xeon)."]}}